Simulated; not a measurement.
{"formula": "Ca2PtScO6", "space_group": "P2_1/c", "property": "dielectric response", "method": {"name": "PBEsol+U (U = 2.5 eV on Pt) perturbation theory, at 0 K", "program": "dft", "known_error": "In our tests of PBEsol on magnetic insulators, nearly all with a U, the electronic permittivity was typically 17% above the measured one (17 crystals, whose mean errors ran from 5 to 40%), and the static one typically 15% off, mostly too high, and at worst by about 43% (19, many measured at room temperature), but no tested crystal had a moment on a 4d or 5d metal."}, "notes": ["HSE06, or a U, can also open a gap in a crystal that is really a metal, and an insulator's response then doesn't apply to it.", "The remaining notes are on the crystal's structure and ground state.", "Without a U, r²SCAN can turn an insulating oxide or halide with moments into a metal.", "r²SCAN can give a metal moments that are too large, or that the real one lacks, and can choose the wrong order."], "caution": "Some of these results are doubtful; see the notes after them.", "structure": {"cell": {"a": 5.45, "b": 5.619, "c": 9.486, "beta": 124.8}, "sites": [["Ca", "4e", 0.2362, 0.0551, 0.7501], ["Pt", "2a", 0, 0, 0], ["Sc", "2d", 0.5, 0, 0.5], ["O", "4e", 0.1414, 0.2094, 0.4497], ["O", "4e", 0.2432, 0.6979, 0.4502], ["O", "4e", 0.3387, 0.0307, 0.2434]], "relaxed_in": "r²SCAN", "starting_structure": "a calculated one from the Alexandria database"}, "values": {"static_permittivity": null, "electronic_permittivity": null, "ionic_permittivity": null, "refractive_index": null, "principal_refractive_indices": null, "birefringence": null, "reflectance_below_the_gap": null, "electronic_polarisability_Å3_per_formula_unit": null, "static_permittivity_tensor": null, "electronic_permittivity_tensor": null, "born_charges_e": null, "infrared_active_frequencies_cm-1": null, "permittivity_that_each_adds": null, "other_optical_frequencies_cm-1": null, "highest_polar_longitudinal_frequency_cm-1": null}, "ground_state": {"method": "r²SCAN", "program": "dft", "energy_above_hull_meV_per_atom": 17, "magnetic_order": "ferromagnetic"}, "notes_on_the_results": {"notes": ["No permittivity is given. In r²SCAN the gap is under 0.3 eV, so the crystal was relaxed again in PBEsol+U, with a U of 2.5 eV on Pt. These results are for that crystal, and the structure that is given is the one from which it began. The new cell is 1.2% smaller. In PBEsol+U the crystal has no gap, so it screens a steady field completely.", "The crystal has no gap in r²SCAN, and a separate run found one of 0.54 eV in HSE06. That gap is without spin–orbit coupling, which could narrow or close it.", "The remaining notes are on the crystal's structure and ground state.", "The moments vanish in a run with spin–orbit coupling, so the magnetic order that is given may exist only without it."]}, "run_times": {"this_property": ["PBEsol+U single point, 6 runs (20 atoms, 36 k-points, spin-polarised): 14 to 17 s each on 4 vCPUs (AMD EPYC), summing to 96 s.", "PBEsol+U single point (20 atoms, 378 k-points): 10 s on 16 vCPUs (AMD EPYC).", "PBEsol+U search for the lowest filling of the orbitals (20 atoms, 12 k-points, spin-polarised, light settings): 17 s on 4 vCPUs (AMD EPYC).", "PBEsol+U relaxation, 2 runs (20 atoms, 168 k-points, spin-polarised, 6 steps): 61 to 69 s each on 16 vCPUs.", "PBEsol+U single point with band energies (20 atoms, 378 k-points, bands at 272 k-points): 26 s on 16 vCPUs (AMD EPYC).", "Together these used 52 vCPU-minutes."]}}